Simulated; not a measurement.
{"formula": "AlSnBrCl4", "space_group": "C2/m", "property": "band gap under pressure", "method": {"name": "r²SCAN+rVV10, from cells of slightly less and more volume with the shape and atoms relaxed, at 0 K", "program": "dft", "known_error": "In our tests of r²SCAN on nine mostly stiff crystals without moments, the gap's dE/d ln V was on average 1.0 eV from the measured one and its dE/dP 7 meV per GPa, though a soft crystal's error per GPa can be many times that."}, "notes": ["Its molecules, chains or layers are only weakly bound to one another, so the modulus, and any slope per GPa, is rough.", "The slopes leave out spin–orbit coupling, which can change them.", "The remaining notes are on the crystal's structure and ground state.", "The gap of a halide in r²SCAN+rVV10 is typically 25 to 35% too narrow, by our tests."], "caution": "Some of these results are doubtful; see the notes after them.", "values": {"gap_slope_with_pressure_meV_per_GPa": 11.6, "gap_slope_with_log_volume_eV": -0.13, "least_direct_gap_slope_with_log_volume_eV": -0.24, "hydrostatic_bulk_modulus_GPa": 11.6}, "structure": {"cell": {"a": 11.639, "b": 9.03, "c": 9.526, "beta": 114.49}, "sites": [["Al", "4i", 0.1404, 0, 0.3371], ["Sn", "4i", 0.4381, 0, 0.7635], ["Br", "4i", 0.3317, 0, 0.9689], ["Cl", "4i", 0.1589, 0, 0.571], ["Cl", "4i", 0.3286, 0, 0.3531], ["Cl", "8j", 0.0284, 0.1843, 0.2075]], "relaxed_in": "r²SCAN+rVV10", "starting_structure": "a calculated one from the Alexandria database"}, "ground_state": {"method": "r²SCAN+rVV10", "program": "dft", "energy_above_hull_meV_per_atom": 44, "band_gap_eV": 3.71, "band_gap_with_spin_orbit_eV": 3.64, "magnetic_order": "none"}, "notes_on_the_results": {"notes": ["With 2% less and more volume (steps of 0.02 in ln V), and the shape and atoms relaxed, the pressure changes by +0.25 and −0.21 GPa, which is a bulk modulus of 11.6 GPa. Each 1% of volume changes a by 0.50%, b by 0.23% and c by 0.35%, and the angles too.", "The r²SCAN+rVV10 gap changes by +1 meV when squeezed and by −4 meV when stretched, so dE/d ln V is −0.13 eV and dE/dP is 11.6 meV per GPa. The two sides differ, so that slope is rough.", "The least direct gap changes by +4 meV when squeezed and by −6 meV when stretched, so its dE/d ln V is −0.24 eV and its dE/dP is 20.7 meV per GPa.", "A small strain leads to a lower energy, so the structure may be unstable, and these results are for it with its symmetry kept.", "A slope of under 1 eV in the volume is within the method's error, so even its sign is unsure."]}, "run_times": {"this_property": ["r²SCAN+rVV10 relaxation in a fixed cell, 7 runs (14 atoms, 100 k-points): from 12 s (5 steps) to 37 s (7 steps) on 16 vCPUs, summing to 2.9 min.", "r²SCAN+rVV10 single point with band energies, 3 runs (14 atoms): from 11 s (18 k-points, bands at 52 k-points) to 16 s (30 k-points, bands at 54 k-points) on 16 vCPUs (Intel Xeon), summing to 38 s.", "Together these used 57 vCPU-minutes."]}}